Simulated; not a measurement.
{"step": "MoH2Cp2* → MoHCp2* + H*", "covered_by": "Mo*, 32 in the cell, or 19.4 a nm²", "abbreviations": {"Cp": "cyclopentadienyl, C5H5"}, "face": "tetragonal MoSi₂(112)", "about": "Part of a network of reactions for the thermal atomic layer deposition of MoSi2 on itself. The slab was cut from the crystal at rev-vdW-DF2's lattice (a = 3.215, c = 7.867 Å), and is 8.3 Å thick, with its lowest 57% of atoms held and Si outermost. In rev-vdW-DF2 it had the lowest surface energy of 19 endings of 9 low-index faces that aren't polar, each in its smallest cell, at chemical potentials midway between those of the film's equilibria with its two neighbouring solids. In rev-vdW-DF2's tests of this slab with Cl, CO and an adatom, a finer k-mesh than the energies' moved an energy of adsorption by up to 0.02 eV (1.8%), a wider cell (where the site was the same) by 0.03 eV (2.3%), and more held layers by 0.09 eV (7.4%), where the percentages are of those energies' mean size. Its outer atoms shift off their symmetric places, in patterns that lie within 0.02 eV a cell of one another. The film is taken to be this form of the crystal, though it may grow in another, or be amorphous.", "method": "Plane-wave PAW DFT in our DFT code. rev-vdW-DF2 made the structures and vibrations, from starts that learned potentials proposed, and r²SCAN+rVV10, optB88-vdW and RPBE are single points on those structures. optB88-vdW is close kin to rev-vdW-DF2, so their agreement shows little. RPBE has no dispersion, so it binds large fragments too weakly, to the slab and to each other. A star marks what is adsorbed. Energies are electronic, with no zero-point energy unless they say so. PET-MAD ran with D3 dispersion. The slab is Mo32Si80, with its lowest 64 atoms held, in a cell of 1.65 nm² by 27.5 Å, with a dipole correction. Its k-mesh is 2×2 shifted for structures and 2×2 shifted for energies, which are extrapolated from a Gaussian smearing of 0.2 eV. Each energy had a search for lower electronic states. rev-vdW-DF2's also tested for a magnet, and the other methods have spin only where it found one. In a bond or a structure the slab's atoms are marked (s) and the layer's (l), and z is from the slab's highest atom under the layer alone. Atoms count as bonded within 1.22 times the sum of their covalent radii plus 0.1 Å, and hollows of different stacking aren't told apart. Wavenumbers are with the slab held still, so by the reduced mass the stretch of a bond to one of its atoms is too low, by up to about half where that atom is much the lighter. The layer is held still too, so the stretch of a heavy atom's bond to one of its light atoms can be several times too low. The layer serves as the surface. Its atoms stay near their places in the lowest arrangement found in which all touch the slab, and none of the slab's moves by over about 1.8 Å. Each energy is taken against that layer alone. Whatever the equation names is added to the whole layer. Whether such a layer would form, or last at a process's temperature, isn't tested here. Each reactant and product is at its lowest found, in a cell of its own with the whole layer.", "the_layer_alone_in_rev-vdW-DF2": {"copies_by_their_bonds": {"Mo to 2 Si": 8, "Mo to 1 Mo and 3 Si": 8, "Mo to 2 Mo and 5 Si": 8, "Mo to 1 Si": 8}, "contacts_of_bonding_length_between_copies": {"Mo–Mo": 88}}, "search": "The learned potential PET-MAD began 18 scans and 40 guesses with the bonds half made, and refined the lowest. DFT tried 2 of its lowest paths, and a lower one may exist. Moves between sites are taken to be faster than the step.", "known_errors": ["Against 15 barriers of small molecules on Ru, Rh, Ir and NiAl, derived from measurements (three are those of functionals that match molecular beams, one of them RPBE), the mean absolute error was 0.41 eV (46% of the mean size) in rev-vdW-DF2, 0.50 (55%) in r²SCAN+rVV10, 0.35 (39%) in optB88-vdW and 0.16 (18%) in RPBE. On average rev-vdW-DF2 put the 7 from the gas 0.56 eV (77%) too low, the 5 splittings on the surface 0.29 eV (31%) too low and the 3 recombinations 0.28 eV (22%) too high. In rev-vdW-DF2, 29 differences between them of over 0.2 eV (0.87 on average) were 58% off, and 86% had the right sign. So rev-vdW-DF2 missed our pass mark (0.2 eV and 25%, with differences under 50% off and 85% right in sign). RPBE met it. Trends between faces are barely tested. No measured case had a halogen, a precursor or a large ligand, or was on Mo or a silicide.", "In all 26 whole reactions that were checked against tabulated enthalpies (of metal halides, carbonyls and RuO₄), all four methods put the way from the gaseous precursor to the film too far uphill, by a mean 1.6 to 1.9 eV a molecule (47% to 57% of the mean size). Their spread doesn't show this error, and how it's shared among the steps is unknown.", "That check is of clean faces. Among spectators only two values were checked, water's binding among O on Ru and CO's barrier to burning among O on Rh (with 0.44 of a layer, against the measured 0.5), and the mean absolute error was 0.18 eV (20% of the mean size) in rev-vdW-DF2, 0.33 (37%) in r²SCAN+rVV10, 0.18 (21%) in optB88-vdW and 0.27 (30%) in RPBE. These are too few for a pass.", "A lower arrangement may exist. A fragment that is no step's reactant has seldom had such a start.", "Of 161 random states and tops on covered faces, a search twice as long from another seed found one lower by over 0.1 eV for 29 (18%), by 1.12 eV at most, and only a higher one for 25. It found one for 1 of the 2 that had none.", "In 14 random cases with no spin in the narrower cells, VASP's r²SCAN+rVV10 gave the saddles' heights over their two ends within 0.008 eV of this program's on average (1.0% of their mean size), and 0.04 eV at worst."], "outcome": "On the lowest proposed path DFT couldn't converge this step's saddle, so the barrier is only an estimate, which may be too high or too low. The top is no stationary point: DFT relaxed it with its reacting coordinates held where PET-MAD's path was highest, and with springs on any other bond within the adsorbate that was about to part. ", "in_rev-vdW-DF2": {"apart": {"MoH2Cp2*": "Mo to 5 Mo; C to 1 Mo (×4); C to 2 Mo; H to 1 Mo (×3)"}, "at_the_top": {"bonds_to_the_slab_Å": {"Mo1–Mo(l)": [2.77, 2.78, 2.83, 2.88, 3.15, 3.26], "C2–Mo(l)": [2.3, 2.31], "C4–Mo(l)": [2.38, 2.45], "C6–Mo(l)": [2.24, 2.37], "C8–Mo(l)": [2.29, 2.43], "C10–Mo(l)": [2.3, 2.33], "C20–Mo(l)": [2.36], "H21–Mo(l)": [2.1], "H22–Mo(l)": [1.86, 1.93], "H23–Mo(l)": [1.97, 1.99]}, "own_bonds_Å": {"Mo1–C4": 2.54, "C2–C4": 1.53, "C4–C6": 1.54, "C6–C8": 1.52, "C2–C10": 1.51, "C8–C10": 1.52, "Mo1–C12": 2.45, "Mo1–C14": 2.37, "C12–C14": 1.41, "Mo1–C16": 2.34, "C14–C16": 1.44, "Mo1–C18": 2.39, "C16–C18": 1.42, "Mo1–C20": 2.42, "C12–C20": 1.44, "C18–C20": 1.44, "Mo1–H23": 1.84}, "bader_charge_e": -2.09, "bader_charges_e": {"Mo1": 0.77, "C2": -0.33, "C4": -0.35, "C6": -0.32, "C8": -0.34, "C10": -0.33, "C12": -0.1, "C14": -0.13, "C16": -0.14, "C18": -0.1, "C20": -0.26}, "work_function_eV": {"the_layer_alone": 4.36, "with_it": 3.71}, "wavenumbers_cm-1": "287i 66 100 105 123 142 174 216 230 249 259 281 302 317 367 396 490 514 556 567 682 692 728 767 775 777 785 799 811 837 861 868 885 893 900 907 927 941 964 1011 1021 1025 1030 1040 1072 1090 1114 1122 1160 1207 1214 1221 1238 1248 1272 1304 1349 1388 1401 2559 2934 2941 2954 2966 2984 3120 3134 3139 3146"}}, "notes": ["The two faces' tops are bound in unlike ways, so their difference includes a change of path.", "Where a top lies below the reactants or the products, the barrier is only the rise to the higher of those."], "doubts": ["Some of these results are doubtful; see the notes after them."], "notes_on_the_results": {"doubts": ["MoH2Cp2* has a ring that lies on the surface, and holds its Mo by only one carbon, so it's well on the way to splitting.", "In rev-vdW-DF2 2 of 3 starts of MoH2Cp2* didn't stay as they were. The lowest of those moved an atom of the surface by 1.8 Å, 1.22 eV below the given state, which may be short-lived.", "The top moves distant atoms of the slab or the layer by up to 1.67 Å, so its energy may include a change of the face itself."]}, "run_times": ["a search for a fragment's layers with the learned potential PET-MAD (150 atoms): 8,400 s on 16 vCPUs (Intel Xeon).", "anneals by molecular dynamics, and relaxations with a learned potential, and not DFT (144 atoms): 134 s on one shared H100.", "relaxations with a learned potential, and not DFT (144 atoms): 2 s on one shared H100.", "rev-vdW-DF2 relaxation of a slab in our DFT code, 5 runs (144 atoms): 311 to 1,580 s each on 16 vCPUs (AMD EPYC, Intel Xeon).", "rev-vdW-DF2 single point on a slab in our DFT code, with a search for lower electronic states, 4 runs (144 to 167 atoms): 48 to 1,103 s each on 16 vCPUs (AMD EPYC, Intel Xeon).", "a search for a fragment's poses with the learned potential PET-MAD (167 atoms): 2,608 s on 16 vCPUs (AMD EPYC).", "a search for a step's saddles with the learned potential PET-MAD (167 atoms): 4,293 s on 16 vCPUs (Intel Xeon).", "rev-vdW-DF2 search for a saddle and its ends in our DFT code, with the learned potential PET-MAD choosing the steps (167 atoms): 5,969 s on 16 vCPUs (AMD EPYC).", "r²SCAN+rVV10 single point on a slab in our DFT code, with a search for lower electronic states, 2 runs (144 to 167 atoms): 212 to 431 s each on 16 vCPUs (AMD EPYC, Intel Xeon).", "optB88-vdW single point on a slab in our DFT code, with a search for lower electronic states, 2 runs (144 to 167 atoms): 108 to 177 s each on 16 vCPUs (Intel Xeon).", "RPBE single point on a slab in our DFT code, with a search for lower electronic states, 2 runs (144 to 167 atoms): 73 to 95 s each on 16 vCPUs (Intel Xeon).", "rev-vdW-DF2 force constants of an adsorbate by finite differences in our DFT code, 4 runs (167 atoms): 1,011 to 3,160 s each on 16 vCPUs (AMD EPYC, Intel Xeon)."]}